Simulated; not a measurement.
{"formula": "C2H8NNaO6P2", "space_group": "P-1", "property": "Bader charges", "method": {"name": "r²SCAN+rVV10, with Bader's analysis of the density", "program": "our DFT code", "known_error": "In our tests on over 100 crystals, our DFT code's and VASP's mean charges of an element differed by 0.01 e in the median, and by about 0.3 e at most, in perchlorates, where our DFT code's match a calculation with all the electrons."}, "notes": ["Sites are numbered by element in the order of the structure's list, and are given only where an element's atoms differ by 0.05 e or more.", "A Bader charge is not an oxidation state: in a salt it's usually smaller, and in an alloy it also counts how the atoms share the space.", "Our own script averages the atoms' charges, and gives any maximum of the density on a bond between two like atoms of a non-metal or metalloid to those atoms.", "The remaining notes are on the crystal's structure and ground state.", "The gap in r²SCAN+rVV10 is typically 20 to 30% too narrow, by our tests."], "values": {"mean_charges_e": {"Na": 0.9, "C": -0.43, "P": 3.64, "O": -1.53, "N": -1.17, "H": 0.38}, "charges_of_unlike_sites_e": {"C1": -0.84, "C2": -0.03, "O1": -1.48, "O2": -1.57, "O3": -1.54, "O4": -1.55, "O5": -1.48, "O6": -1.53, "H1": 0.51, "H2": 0.52, "H3": 0.52, "H4": 0.04, "H5": 0.05, "H6": 0.67, "H7": 0.67, "H8": 0.05}, "mean_basin_volumes_Å3": {"Na": 8.8, "C": 9.4, "P": 3.5, "O": 17.7, "N": 11.5, "H": 3.6}}, "structure": {"cell": {"a": 5.502, "b": 7.965, "c": 8.99, "alpha": 98.56, "beta": 101.96, "gamma": 101.45}, "sites": [["Na", "2i", 0.0506, 0.3711, 0.3499], ["C", "2i", 0.2536, 0.1966, 0.7687], ["C", "2i", 0.3002, 0.2928, 0.9362], ["P", "2i", 0.3483, 0.9878, 0.7675], ["P", "2i", 0.4044, 0.3437, 0.6532], ["O", "2i", 0.1703, 0.8855, 0.8591], ["O", "2i", 0.2413, 0.4721, 0.6332], ["O", "2i", 0.2728, 0.8823, 0.6045], ["O", "2i", 0.3138, 0.5941, 0.2754], ["O", "2i", 0.3485, 0.2223, 0.4852], ["O", "2i", 0.3742, 0.9749, 0.1481], ["N", "2i", 0.028, 0.844, 0.3009], ["H", "2i", 0.0824, 0.8962, 0.4183], ["H", "2i", 0.0983, 0.7314, 0.289], ["H", "2i", 0.1316, 0.9254, 0.2441], ["H", "2i", 0.23, 0.4118, 0.9389], ["H", "2i", 0.2014, 0.2111, 1.0031], ["H", "2i", 0.2473, 0.9162, 0.9757], ["H", "2i", 0.4998, 0.188, 0.4549], ["H", "2i", 0.5033, 0.328, 0.9927]], "relaxed_in": "r²SCAN+rVV10", "starting_structure": "a measured one from the Crystallography Open Database"}, "ground_state": {"method": "r²SCAN+rVV10", "program": "our DFT code", "energy_above_hull_meV_per_atom": 82, "magnetic_order": "none"}, "notes_on_the_results": {"notes": ["The basins leave out 2% of the cell, where the density is under 0.001 electrons per bohr³."]}, "run_times": {"this_property": ["Our DFT code, r²SCAN+rVV10 single point with Bader charges (40 atoms, 112 k-points): 32 s on 16 vCPUs (AMD EPYC)."]}}